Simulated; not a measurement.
{"formula": "PdAu2", "space_group": "R-3m", "property": "Bader charges", "method": {"name": "r²SCAN, with Bader's analysis of the density", "program": "our DFT code", "known_error": "In our tests on over 100 crystals, our DFT code's and VASP's mean charges of an element differed by 0.01 e in the median, and by about 0.3 e at most, in perchlorates, where our DFT code's match a calculation with all the electrons."}, "notes": ["A Bader charge is not an oxidation state: in a salt it's usually smaller, and in an alloy it also counts how the atoms share the space.", "Our own script averages the atoms' charges, and gives any maximum of the density on a bond between two like atoms of a non-metal or metalloid to those atoms.", "Electrons between the atoms, as in an electride, count as an atom's unless the density has a maximum there.", "The values leave out spin–orbit coupling."], "values": {"mean_charges_e": {"Pd": 0.04, "Au": -0.02}, "mean_basin_volumes_Å3": {"Pd": 15.5, "Au": 17.2}}, "structure": {"cell": {"a": 2.87, "c": 42.017}, "sites": [["Pd", "3a", 0, 0, 0], ["Pd", "3b", 0, 0, 0.5], ["Au", "6c", 0, 0, 0.1124], ["Au", "6c", 0, 0, 0.2788]], "relaxed_in": "r²SCAN", "starting_structure": "a calculated one from the Alexandria database"}, "ground_state": {"method": "r²SCAN", "program": "our DFT code", "energy_above_hull_meV_per_atom": 48, "magnetic_order": "none"}, "notes_on_the_results": {"notes": ["The remaining notes are on the crystal's structure and ground state.", "Another structure of this formula, one from Alexandria in space group C2/m, lies 42 meV per atom below the crystal."]}, "run_times": {"this_property": ["Our DFT code, r²SCAN single point with Bader charges (6 atoms, 1,323 k-points): 17 s on 4 vCPUs (AMD EPYC)."]}}